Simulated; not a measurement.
{"formula": "GaS", "space_group": "P6_3/mmc", "property": "a structure, formation energy and energy above competing phases from up to four learned potentials", "method": {"name": "a look by learned potentials, starting from the crystal as relaxed in r²SCAN+rVV10", "program": "UPET 0.3.1; MACE 0.3.16; ASE 3.30", "run_in": "the learned potential PET-MAD", "as_run": ["Learned potentials relaxed the crystal again, with its symmetry kept, so the structure and all values here come from their relaxations and not from DFT's. They give no moments and no gap. This is PET-MAD's structure."], "in_general": "Up to four learned potentials, and not DFT, relax the crystal, its elements and its likeliest competing phases: PET-MAD 1.6 and PET-OMATPES, which learned r²SCAN, and PET-OMat and MACE-MPA-0, which learned PBE. The first that suits it gives the values. None has dispersion or tells magnetic orders apart. For nine in ten dense, nonmagnetic crystals, volume was within 1% of r²SCAN's, and energy above competing phases within 25 meV per atom. ASE relaxes each structure, and our own scripts compare their energies. A gas is taken as a solid, with a fixed correction to r²SCAN's gas in the potentials that learned that functional.", "caveats": ["This crystal's bonds form no network in three dimensions. If its parts are held together only weakly, the volume can be far off, since the energy then changes little with the gaps between them and no potential has dispersion."]}, "notes": ["potential | learned from | space group | volume (Å³ per atom) | formation energy (eV per atom) | height above the lowest mixture (meV per atom) | height above the formula's lowest other listed structure (meV per atom)", "This crystal's bonds form no network in three dimensions. If its parts are held together only weakly, the volume can be far off, since the energy then changes little with the gaps between them and no potential has dispersion.", "Fixed settings of the potentials' relaxations of a crystal and its competing phases, unless a run says otherwise: BFGS moves the atoms and the cell together, in steps of up to 0.15 Å, until the forces are under 0.003 eV/Å or ten energies in a row lie within 0.04 meV per atom. It stops after 300 steps, or fewer in a cell of over 20 atoms, and has then settled only if its energy moved by under 2 meV per atom in the last fifth of those steps."], "structure": {"cell": {"a": 3.579, "c": 15.565}, "sites": [["Ga", "4f", "1/3", "2/3", 0.1717], ["S", "4f", "1/3", "2/3", 0.6029]], "relaxed_in": "r²SCAN+rVV10", "starting_structure": "a measured one from the Crystallography Open Database"}, "values": {"volume_in_a_learned_potential_at_its_own_relaxed_structure_in_Å³_per_atom": 22.18, "formation_energy_in_a_learned_potential_at_its_own_relaxed_structures_in_eV_per_atom": -0.777, "energy_above_competing_phases_in_a_learned_potential_at_its_own_relaxed_structures_in_meV_per_atom": -93}, "notes_on_the_results": {"notes": ["Learned potentials relaxed the crystal again, with its symmetry kept, so the structure and all values here come from their relaxations and not from DFT's. They give no moments and no gap. This is PET-MAD's structure.", "Relaxed GaS: space group P6_3/mmc, 8 atoms in the primitive cell, 22.18 Å³ per atom, 3.81 g/cm³", "{\"group\": \"P6_3/mmc\", \"cell\": {\"a\": 3.591, \"c\": 15.895}, \"sites\": [[\"Ga\", \"4f\", \"1/3\", \"2/3\", 0.1728], [\"S\", \"4f\", \"1/3\", \"2/3\", 0.6052]]}", "Neighbours: Ga has 3 S at 2.34 Å and 1 Ga at 2.45 Å [GaS₃, with angles of 100°]. S has 3 Ga at 2.34 Å.", "The strongest bonds, judged by their lengths, form layers, and the shortest contact between those is S–S at 3.94 Å.", "PET-MAD | r²SCAN | P6_3/mmc | 22.18 | −0.777 | −93 | −1", "PET-OMATPES | r²SCAN | P6_3/mmc | 22.04 | −0.762 | −91 | 0", "MACE-MPA-0 | PBE | P6_3/mmc | 24.00 | −0.661 | −98 | −1", "Each potential's energies are on its own scale. It relaxed the elements too, and the listed phases that were likeliest to compete: 3 compounds of other formulas and 2 other structures of this formula. In PET-MAD the energy above these competing phases is −93 meV per atom, which is the height above the mixture. The crystal lies within 5 meV per atom of the lowest other listed structure in that potential, which counts as a tie.", "PET-OMat gave no structure, since the crystal's parts lie further apart than it can feel. Given the above, the following numbers count as no result, and can be far off. PET-OMat, which ended with a gap too wide for it to feel across, gave a volume of 25.17 Å³ per atom, a formation energy of −0.638 eV per atom, a height of −87 meV per atom above the lowest mixture and a height of 0 meV per atom above the formula's lowest other listed structure.", "In each potential, the lowest mixture is 85% Ga₇S₁₀ (structure by analogy, space group R32) and 15% elemental Ga (space group Cmce), by atoms. In each potential, the formula's lowest other listed structure is GaS (structure by analogy, space group R3m).", "Relaxing the crystal took 12 steps in PET-MAD, 13 steps in PET-OMATPES (from PET-MAD's result) and 13 steps in MACE-MPA-0."]}, "run_times": {"this_calculation": ["The learned potentials MACE-MPA-0, PET-MAD, PET-OMat and PET-OMATPES, relaxation in each, 10 runs: from 19 s (4 atoms) to 1.9 min (32 atoms) on 4 vCPUs, summing to 6.9 min."]}}